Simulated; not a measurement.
{"formula": "Sm2Ta2O7Cl2", "space_group": "C2/m", "property": "surface energy and band edges", "of": {"face": "(0 1 0)", "termination": "Sm2Ta2O7Cl2, with Sm2Ta2O7Cl2 at 1.95 Å beneath it as cut"}, "method": {"name": "r²SCAN on a slab, with HSE06 for the band edges that are marked so", "program": "our DFT code", "known_error": "In our tests on ten faces, ionisation energies were on average 0.4 eV off in HSE06 and 0.8 in r²SCAN, and up to 1.1 and 1.7 too low (MgO), and seven faces' affinities 0.3 and 0.4 eV off on average, and up to 0.9 and 1.2; the surface energy is untested."}, "notes": ["The band edges are the crystal's own, and leave out the face's states in the gap.", "The cut breaks 8.3 Sm–O (2.46 to 2.57 Å), 4.2 Sm–Cl (2.86 Å) and 4.2 Ta–O (1.97 Å) bonds per nm², for the two new faces together.", "The band edges leave out the 4f levels of Sm, which may really lie in the gap and set the ionisation energy or the affinity.", "The slab is bare and stoichiometric. A learned potential (PET-OMat) chose its cut and starting positions, from which r²SCAN relaxed it, with its middle held. A reconstruction may have been missed.", "The values leave out spin–orbit coupling.", "The remaining notes are on the crystal's structure and ground state.", "Sm is calculated as trivalent, with its 4f electrons held in the core, so their moment and levels are left out. Its PAW file is pslibrary's, regenerated with an added f projector that was set by agreement with VASP.", "Sm's empty 4f level may really lie below the conduction band, and narrow the gap.", "The gap in r²SCAN is usually too narrow, unless a real 4f level lies inside it.", "The ground state's values with spin–orbit coupling are our DFT code's without it, plus the changes that VASP finds in r²SCAN, since our DFT code can't add it with our PAW files that hold 4f electrons in the core."], "values": {"surface_energy_J_per_m2": 1.1, "ionisation_energy_eV": 6.77, "electron_affinity_eV": 3.05, "ionisation_energy_hse06_eV": 7.39, "electron_affinity_hse06_eV": 2.72, "gap_at_face_eV": 3.09, "filled_surface_states_above_valence_top_eV": 0.28, "empty_surface_states_below_conduction_bottom_eV": 0.35, "tensile_surface_stress_averaged_over_directions_N_per_m": 1.4, "outer_atoms_move_out_from_slab_middle_A": {"Cl": 0.29, "O": {"least": -0.07, "greatest": 0.32}, "Sm": -0.18, "Ta": -0.11}}, "structure": {"cell": {"a": 15.309, "b": 3.902, "c": 6.87, "beta": 113.84}, "sites": [["Sm", "4i", 0.3071, 0, 0.3369], ["Ta", "4i", 0.0348, 0, 0.2994], ["O", "2a", 0, 0, 0], ["O", "4i", 0.0819, 0, 0.6547], ["O", "4i", 0.1761, 0, 0.4333], ["O", "4i", 0.4532, 0, 0.6592], ["Cl", "4i", 0.3211, 0, 0.9342]], "relaxed_in": "r²SCAN", "starting_structure": "a calculated one from the Materials Project", "slab": {"atoms": 117, "thickness_A": 17.6, "surface_cell": {"a": 6.87, "b": 14.02, "gamma": 87.2}}}, "ground_state": {"method": "r²SCAN", "program": "our DFT code", "energy_above_hull_meV_per_atom": 0, "magnetic_order_without_4f_moments": "none"}, "run_times": {"this_property": ["The learned potential PET-OMat, first guess at the structure, which DFT may not use (13 atoms): 7 s on 4 vCPUs (Intel Xeon).", "The learned potential PET-OMat, screening and relaxations of candidate slabs, 3 runs (at most 128 atoms): from 54 s (1 face) to 6.7 min (13 faces) on 16 vCPUs, summing to 9.4 min.", "Our DFT code, r²SCAN relaxation in a fixed cell, 8 runs (cell with vacuum): from 21 s (26 atoms, 15 k-points, 7 steps) to 2.5 min (117 atoms, 6 k-points, 9 steps) on 16 vCPUs (Intel Xeon), summing to 7.7 min.", "Our DFT code, r²SCAN single point, 7 runs: from 14 s (13 atoms, 72 k-points) to 44 s (26 atoms, 18 k-points, cell with vacuum) on 4 vCPUs (Intel Xeon), summing to 3.1 min.", "Our DFT code, r²SCAN single point, 9 runs: from 8 s (26 atoms, 36 k-points) to 70 s (117 atoms, 6 k-points, cell with vacuum) on 16 vCPUs (Intel Xeon), summing to 4.9 min.", "Our DFT code, r²SCAN single point with band energies, 4 runs (cell with vacuum): from 55 s (39 atoms, 18 k-points, bands at 26 k-points) to 2.2 min (117 atoms, 6 k-points, bands at 17 k-points) on 16 vCPUs (Intel Xeon), summing to 5.7 min.", "Our DFT code, r²SCAN single point with band energies, 2 runs (13 atoms, bands at 1 k-point): 9 s (36 k-points) and 10 s (48 k-points) on 4 vCPUs (Intel Xeon).", "Our DFT code, HSE06 single point with band energies (13 atoms, 36 k-points, bands at 4 k-points): 1.7 min on 16 vCPUs (Intel Xeon).", "Our DFT code, HSE06 single point, 4 runs (cell with vacuum): from 5.1 min (26 atoms, 8 k-points) to 69 min (78 atoms, 2 k-points) on 16 vCPUs (Intel Xeon), summing to 1.8 h.", "Together these used 36 vCPU-hours.", "These runs were for 4 cuts of its faces together."]}}